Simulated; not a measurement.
{"formula": "KNa2AlH6", "space_group": "R3", "property": "electric field gradients and quadrupole couplings", "method": {"name": "r²SCAN", "program": "dft", "known_error": "In our tests on 74 crystals, 83 quadrupole couplings of various elements lay typically 10% from the measured ones, and within 25% four times in five, though small ones can be far off."}, "notes": ["The gradients are for atoms at rest. Vzz is the tensor's principal value of largest size. A coupling is the size of eQVzz/h, for the isotope's tabulated quadrupole moment Q (Stone, IAEA, INDC(NDS)-0833, 2021). A site's number counts its element's sites in the structure's order.", "Our tests had no ²H.", "The remaining notes are on the crystal's structure and ground state.", "The gap in r²SCAN is typically 20 to 30% too narrow, by our tests."], "caution": "The crystal's structure or ground state is in some doubt; see the notes after the results.", "structure": {"cell": {"a": 5.567, "c": 15.052}, "sites": [["K", "3a", 0, 0, 0], ["Na", "3a", 0, 0, 0.2285], ["Na", "3a", 0, 0, 0.7512], ["Al", "3a", 0, 0, 0.5518], ["H", "9b", 0.0212, 0.2798, 0.4884], ["H", "9b", 0.121, 0.7254, 0.2914]], "relaxed_in": "r²SCAN", "starting_structure": "a calculated one from the Alexandria database"}, "values": {"sites": {"K": {"Vzz_1e21_V_per_m2": 2.73, "asymmetry": 0.0, "isotope": "39K", "quadrupole_coupling_size_MHz": 3.98, "highest_NQR_line_MHz": 1.99}, "Na1": {"Vzz_1e21_V_per_m2": 0.91, "asymmetry": 0.0, "isotope": "23Na", "quadrupole_coupling_size_MHz": 2.29, "highest_NQR_line_MHz": 1.15}, "Na2": {"Vzz_1e21_V_per_m2": -0.37, "asymmetry": 0.0, "isotope": "23Na", "quadrupole_coupling_size_MHz": 0.923, "highest_NQR_line_MHz": 0.461}, "Al": {"Vzz_1e21_V_per_m2": -0.02, "asymmetry": 0.0, "Vzz_axis": "along c", "isotope": "27Al", "quadrupole_coupling_size_MHz": 0.071, "highest_NQR_line_MHz": 0.021}, "H1": {"Vzz_1e21_V_per_m2": 0.6, "asymmetry": 0.22, "isotope": "2H", "quadrupole_coupling_size_MHz": 0.041, "highest_NQR_line_MHz": 0.033}, "H2": {"Vzz_1e21_V_per_m2": 0.5, "asymmetry": 0.33, "isotope": "2H", "quadrupole_coupling_size_MHz": 0.034, "highest_NQR_line_MHz": 0.029}}}, "ground_state": {"method": "r²SCAN", "program": "dft", "energy_above_hull_meV_per_atom": 61, "magnetic_order": "none"}, "notes_on_the_results": {"notes": ["By Löwdin's projections, Al's p orbital along the axis of Vzz holds 0.72 electrons, and the two across it 0.73 each on average. These counts move charge from anions to cations, so they compare only between sites with like neighbours, and to about 0.03 electron. In our tests an imbalance of under 0.2 electron followed the gradient poorly.", "The remaining notes are on the crystal's structure and ground state.", "Another structure of this formula, one from the Materials Project in space group P2_1, lies 44 meV per atom below the crystal."]}, "run_times": {"this_property": ["r²SCAN single point with electric field gradients (10 atoms, 7×7×7 k-mesh): 11 s on 4 vCPUs (Intel Xeon).", "r²SCAN single point (10 atoms, 7×7×7 k-mesh): 15 s on 4 vCPUs (Intel Xeon).", "Together these used 1.7 vCPU-minutes."]}}